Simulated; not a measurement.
{"formula": "Ca2Rh3AlSi4", "space_group": "P-4m2", "property": "orbital make-up of the electronic states", "method": {"name": "r²SCAN, with Löwdin's projections of the states", "program": "our DFT code", "known_error": "In our tests on 61 crystals, our DFT code and VASP agreed within 0.05 eV on a centre and 1 point on a share nine times in ten, but another choice of orbitals often changes a share by 10 to 60% of itself, and typically moves a centre by 0.1 eV, or by 0.3 for an early metal's d and 0.7 for a metal's p."}, "notes": ["Our DFT code projects the states on free atoms' orbitals, made orthogonal by Löwdin's method, and our own script averages over energy, so counts and shares are approximate.", "A shell's centre is the mean energy of the middle 80% of its filled states, over all its element's atoms, and its marks are the means around their 10% and 90% points. Its count includes its share of the bonds, so a formally empty shell has one too.", "Energies are from the Fermi level, and states are counted down to −12 eV, or −17 for Al 3p and Si 3p. A shell may have gaps between its marks, so its centre is a mean and needn't be a level. Weight in a distant band can pull a mark far out, and the centre too.", "Densities of states are of both spins, and are converged to about 5%, except beside narrow peaks and in dips. Those at the Fermi level are averaged over about 0.1 eV, so beside a steep edge they take in its tail.", "The rest of the states lies in shells that aren't named, such as most elements' outer s, or in no orbital, as between the atoms. Most metals' empty p shells aren't projected on, so their neighbours' counts and shares take in part of that weight.", "The empty d shell of Ca is projected on for the shares, and not for the counts.", "The d shell of Ca is wide enough to take in part of the neighbours' states, so its weight at the Fermi level can be too high."], "structure": {"cell": {"a": 4.031, "c": 10.427}, "sites": [["Ca", "2g", 0, 0.5, 0.2544], ["Rh", "1a", 0, 0, 0], ["Rh", "2g", 0, 0.5, 0.6231], ["Al", "1b", 0.5, 0.5, 0], ["Si", "1c", 0.5, 0.5, 0.5], ["Si", "1d", 0, 0, 0.5], ["Si", "2g", 0, 0.5, 0.8572]], "relaxed_in": "r²SCAN", "starting_structure": "a calculated one from the Alexandria database"}, "values": {"filled_shells": {"Rh 4d": {"electrons_per_atom": 8.5, "centre_eV": -3.09, "lower_mark_eV": -5.3, "upper_mark_eV": -1.2}, "Al 3p": {"electrons_per_atom": 2.3, "centre_eV": -4.31, "lower_mark_eV": -8.8, "upper_mark_eV": -0.9}, "Si 3p": {"electrons_per_atom": 3.0, "centre_eV": -3.54, "lower_mark_eV": -6.6, "upper_mark_eV": -0.6}}, "states_at_the_fermi_level_per_eV_per_atom": 0.5, "mean_states_per_eV_per_atom_in_ranges_from_the_fermi_level": {"−1.5 to 0 eV": 0.51, "−0.3 to 0 eV": 0.49, "0 to 0.3 eV": 0.49, "0 to 1.5 eV": 0.35}, "shares_at_the_fermi_level_percent": {"Si 3p": 36, "Rh 4d": 35, "Ca 3d": 15, "Al 3p": 3, "the rest": 10}, "states_at_the_fermi_level_per_eV_per_atom_of_its_element": {"Ca 3d": 0.37, "Rh 4d": 0.59, "Al 3p": 0.18, "Si 3p": 0.46}}, "ground_state": {"method": "r²SCAN", "program": "our DFT code", "energy_above_hull_meV_per_atom": 92, "magnetic_order": "none"}, "notes_on_the_results": {"notes": ["Within 1.5 eV of the Fermi level the density of states, per eV and atom and averaged over about 0.1 eV, is highest (0.64) at the lower end of that range. Within 1.5 eV of the Fermi level it is lowest (0.25) at +1.40 eV."]}, "run_times": {"this_property": ["Our DFT code, r²SCAN single point with density of states, 2 runs (10 atoms, 324 k-points, 1,792-point k-mesh for the density of states): 18 to 22 s each on 16 vCPUs (AMD EPYC).", "Of these, the runs added for the analysis of the shells (methods run: r²SCAN) used 4.8 vCPU-minutes.", "Of these, the runs added for the analysis of the Fermi level (methods run: r²SCAN) used 5.9 vCPU-minutes.", "A calculation may also rest on runs that weren't added for it."]}}